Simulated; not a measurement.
{"formula": "IrAl", "space_group": "Pm-3m", "property": "relaxed structure and ground state", "method": {"name": "LAK", "program": "VASP 6.6.1", "in_general": "The crystal is relaxed with density functional theory in VASP, a plane-wave PAW code, using LAK, a meta-GGA functional, with spin. DFT starts from a learned potential's guess (PET-MAD or PET-OMat) where that lies near the starting structure, and from the starting structure too where the guess goes far. A few collinear magnetic orders are tried wherever a moment survives, and the relaxation keeps the starting symmetry unless such an order lowers it. All this is at 0 K, for perfectly ordered crystals, without zero-point energy, spin–orbit coupling, a Hubbard U or long-range dispersion forces. VASP gives the energies, forces and stresses, and our own optimiser moves the atoms and the cell, with the stress corrected for the finite cutoff."}, "structure": {"cell": {"a": 3.002}, "sites": [["Ir", "1a", 0, 0, 0], ["Al", "1b", 0.5, 0.5, 0.5]], "relaxed_in": "LAK", "starting_structure": "a calculated one from the Open Quantum Materials Database", "before_relaxation": {"space_group": "Pm-3m", "cell": {"a": 2.998}, "sites": [["Ir", "1a", 0, 0, 0], ["Al", "1b", 0.5, 0.5, 0.5]]}}, "values": {"volume_Å3_per_atom": 13.52, "density_g_per_cm3": 13.46, "formation_energy_eV_per_atom": -1.07, "band_gap_eV": 0.0, "magnetic_order": "none"}, "notes_on_the_results": {"notes": ["Relaxed IrAl: space group Pm-3m, 2 atoms in the primitive cell, 13.52 Å³ per atom, 13.46 g/cm³", "Neighbours: Ir has 8 Al at 2.60 Å and 6 Ir at 3.00 Å. Al has 8 Ir at 2.60 Å and 6 Al at 3.00 Å.", "Formation energy: −1.070 eV per atom, from fcc Ir (space group Fm-3m) and fcc Al (space group Fm-3m).", "Magnetism: no moments. No lower state came from starting with parallel spins.", "Band gap (LAK): none, so it is a metal. Its electrons could fill whole bands, but these overlap the next by at least 1.84 eV. The density of states at the Fermi level, averaged over about 0.1 eV, is 0.18 per eV per atom."]}, "run_times": {"this_calculation": ["The learned potential PET-MAD, first guess at the structure, which DFT may not use (2 atoms): 12 s on 4 vCPUs (AMD EPYC).", "VASP, LAK single point, 3 runs (2 atoms, light settings): from 21 s (256 k-points, spin-polarised) to 31 s (1,458 k-points, spin-polarised) on 4 vCPUs (AMD EPYC), summing to 73 s.", "The learned potential PET-OMat, finite-difference Hessian to precondition DFT's relaxation, 2 runs (2 atoms): 10 to 12 s each on 4 vCPUs (AMD EPYC).", "VASP, LAK relaxation, 2 runs (2 atoms, 3 steps): 60 s (13×13×13 k-mesh) and 98 s (4,000 k-points) on 4 vCPUs (AMD EPYC).", "VASP, LAK single point with band energies (2 atoms, 1,458 k-points, bands at 146 k-points): 44 s on 4 vCPUs (AMD EPYC).", "Together these used 21 vCPU-minutes."]}}